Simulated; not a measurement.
{"formula": "Ti4Zn5Ga2", "space_group": "P2/m", "property": "plasma frequency and Fermi velocity", "method": {"name": "r²SCAN", "program": "The DFT code and BoltzTraP2 26.3.1", "known_error": "In our tests on 28 metals, its plasma frequencies missed the measured ones by 13% in the median and were mostly too high, most of all in the magnets Fe and FeSn, at 1.7 and 2.6 times the measured."}, "notes": ["BoltzTraP2 interpolated the bands from 902 irreducible k-points. The sums over the Fermi surface are at 300 K, without spin–orbit coupling. The plasma frequency is Drude's, unscreened. All electrons are taken to have one mean free path λ, which isn't calculated. Correlations that make electrons heavier are left out.", "These are the figures of the magnetic order that is given, and can change much with that order.", "The remaining notes are on the crystal's structure and ground state.", "r²SCAN can give a metal moments that are too large, or that the real one lacks, and can choose the wrong order."], "caution": "The crystal's structure or ground state is in some doubt; see the notes after the results.", "structure": {"cell": {"a": 6.744, "b": 2.861, "c": 8.814, "beta": 93.83}, "sites": [["Ti", "2m", 0.206, 0, 0.5534], ["Ti", "2m", 0.354, 0, 0.1036], ["Zn", "1b", 0, 0.5, 0], ["Zn", "2n", 0.0695, 0.5, 0.2889], ["Zn", "2n", 0.2943, 0.5, 0.8312], ["Ga", "2n", 0.443, 0.5, 0.3625]], "relaxed_in": "r²SCAN", "starting_structure": "a calculated one from the Alexandria database"}, "values": {"plasma_frequency_eV": 2.7, "rms_fermi_velocity_1e5_m_per_s": 3.0, "resistivity_times_mean_free_path_1e-16_ohm_m2": 21.6, "lowest_plasma_frequency_eV": 2.3, "highest_plasma_frequency_eV": 3.09, "resistivity_times_mean_free_path_along_best_axis_1e-16_ohm_m2": 17.3, "resistivity_times_mean_free_path_along_worst_axis_1e-16_ohm_m2": 26.8, "spin_polarisation_of_current_percent": 5}, "ground_state": {"method": "r²SCAN", "program": "dft", "energy_above_hull_meV_per_atom": 109, "magnetic_order": "ferromagnetic", "kind_of_order_is_decided_in_this_method": false}, "notes_on_the_results": {"notes": ["The plasma frequency is 3.09 eV along b, 2.67 at 4° from the normal to the ab plane and 2.30 at 4° from a, with a root mean square of 2.70.", "The resistivity times λ is 17.3 × 10⁻¹⁶ Ω m² along b, 22.7 at 12° from the normal to the ab plane and 26.8 at 12° from a, with a harmonic mean of 21.6.", "The mean plasma frequency is 1.96 eV for the majority spin and 1.86 eV for the minority spin, which add in squares. In these sums the two spins have 0.22 and 0.26 states per eV and atom, with root-mean-square velocities of 3.18 and 2.82 × 10⁵ m/s. With one relaxation time, the current's spin polarisation is 5%, in favour of the majority spin.", "The remaining notes are on the crystal's structure and ground state.", "The magnetic order is undecided, since the lowest states are too close to rank with confidence."]}, "run_times": {"this_property": ["r²SCAN single point with band energies, 5 runs (11 atoms, 576 k-points, spin-polarised): from 30 s (bands at 320 k-points) to 1.7 min (bands at 902 k-points) on 16 vCPUs, summing to 5.7 min.", "BoltzTraP2, band interpolation and Boltzmann transport, 3 runs (11 atoms): from 3 s (14 bands, 126 irreducible k-points) to 6 s (14 bands, 902 irreducible k-points) on 4 vCPUs (AMD EPYC), summing to 12 s.", "Together these used 91 vCPU-minutes."]}}